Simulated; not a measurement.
{"material": "amorphous Ge₃₆Se₃₆Te₂₈", "nominal_atomic_percent": {"Ge": 36.0, "Se": 36.0, "Te": 28.0}, "how_its_cells_were_made": "A learned potential (a NEP) cooled 6 melts of about 100 atoms (starting temperature 1200 K) at 0.7 K/ps, under 0.3 GPa, and another, PET-MAD, annealed them. VASP, in r²SCAN+rVV10 without spin, then relaxed each glass's atoms and volume at 0 K. The melts were cooled under a load, which was chosen to bring six trial glasses near their measured densities. So fast a quench leaves more disorder than a real glass has, and the composition may really crystallise or unmix.", "cell": "Number 1 of 6. One cell's values scatter about the glass's.", "atoms_in_the_cell": {"Ge": 36, "Se": 36, "Te": 28}, "structure": {"method": "A learned potential's quench, last relaxed in r²SCAN+rVV10 by our DFT code.", "cubic_cell_side_angstrom": 14.618, "positions_angstrom": {"Ge": [[6.79, 0.6, 3.46], [8.35, 4.2, 8.64], [4.76, 12.93, 6.49], [7.74, 7.14, 3.85], [12.48, 8.83, 2.2], [9.87, 8.08, 4.73], [7.08, 1.03, 7.4], [0.39, 1.54, 5.89], [2.05, 6.74, 13.22], [11.65, 2.21, 10.15], [6.15, 3.99, 13.57], [0.52, 4.06, 11.16], [10.08, 9.27, 13.88], [10.45, 5.6, 2.79], [8.31, 11.94, 11.89], [3.95, 2.0, 5.66], [1.43, 3.65, 7.61], [12.08, 14.51, 7.09], [6.36, 9.11, 6.73], [12.01, 6.96, 5.5], [4.33, 12.53, 10.48], [0.63, 10.11, 6.47], [8.84, 7.81, 8.49], [1.1, 11.02, 8.72], [3.32, 10.21, 3.93], [12.83, 3.28, 3.08], [1.81, 7.89, 6.23], [14.15, 0.79, 12.25], [8.72, 10.21, 1.14], [7.64, 13.22, 0.59], [12.1, 10.83, 8.23], [13.29, 1.05, 4.04], [1.04, 9.69, 0.71], [7.95, 1.95, 0.41], [0.48, 1.46, 1.07], [2.4, 9.35, 9.92]], "Se": [[5.7, 13.83, 1.84], [8.96, 9.49, 6.47], [13.72, 11.43, 9.88], [3.48, 4.19, 6.28], [13.88, 10.71, 1.95], [11.34, 3.84, 1.33], [2.35, 0.54, 4.78], [2.91, 7.9, 4.12], [10.62, 9.85, 3.29], [12.94, 10.48, 6.03], [5.58, 2.08, 0.24], [0.95, 1.81, 10.59], [13.52, 2.21, 14.02], [14.37, 14.05, 7.06], [12.12, 0.13, 11.18], [1.68, 11.59, 4.95], [8.1, 5.0, 3.0], [3.78, 10.4, 11.5], [7.98, 3.03, 6.62], [8.53, 4.0, 14.01], [13.59, 7.38, 3.71], [5.45, 10.79, 4.93], [1.57, 4.42, 13.28], [6.3, 6.88, 5.69], [10.11, 5.6, 8.06], [9.26, 12.37, 2.06], [11.29, 0.01, 4.85], [4.73, 1.05, 7.75], [7.01, 11.26, 14.01], [4.93, 13.93, 12.13], [11.9, 2.19, 7.8], [8.82, 1.5, 2.59], [5.55, 2.52, 4.0], [14.06, 14.3, 2.26], [1.63, 5.5, 9.7], [8.64, 0.13, 13.68]], "Te": [[0.44, 5.62, 6.01], [6.32, 12.14, 8.7], [13.26, 7.05, 7.86], [5.33, 3.46, 11.15], [14.62, 10.12, 12.97], [11.57, 4.37, 5.14], [12.52, 4.41, 11.23], [0.91, 13.4, 13.15], [1.1, 7.12, 0.98], [9.04, 2.56, 10.62], [6.38, 5.55, 9.73], [6.76, 8.78, 2.07], [11.73, 7.47, 0.11], [0.76, 3.62, 2.55], [0.57, 7.87, 11.27], [7.56, 9.63, 10.71], [11.25, 8.67, 9.45], [4.98, 5.77, 0.38], [7.46, 13.78, 5.56], [8.49, 7.72, 12.51], [4.52, 7.57, 13.02], [3.65, 7.93, 8.12], [10.46, 12.83, 8.27], [2.56, 0.58, 14.39], [7.77, 0.05, 9.71], [10.84, 11.37, 12.64], [2.43, 13.22, 8.82], [3.27, 10.92, 1.4]]}}, "density": {"method": "The volume that VASP's r²SCAN+rVV10 gave after the learned potential's quench.", "known_error": "It was about 4% under the measured density in 32 chalcogenide glasses and films.", "g_per_cm3": 4.8}, "thermal_conductivity": {"method": "Calculated by the harmonic theory of Allen and Feldman, in r²SCAN+rVV10 without spin, by our plane-wave PAW DFT code. That relaxed the cell's atoms again at its volume, to 0.003 eV/Å, and found its force constants by perturbation theory, at 300 eV and Γ. They were interpolated to 4×4×4 wavevectors, with the long-ranged forces of the Born charges. A mode's diffusivity sums its couplings to the others by the heat flux, and we gave that sum's delta function a Gaussian's standard deviation of 0.36 meV, which is four spacings of the lower half of the modes. The modes have Bose–Einstein statistics, and the structure is frozen at every temperature. Anharmonicity, the long free paths of sound waves, any electrons' heat and a film's interfaces are left out.", "known_error": "It usually reads low, and it failed its check on changes. For about 35 chalcogenide glasses and films at room temperature, it gave a median of about 0.75 of the measured value, and 0.6 to 1.15 for eight in ten. Most bulk selenides read about 0.7, as did Ge₂Sb₂Te₅, the best-measured film, while one laboratory's films and two Te-rich glasses mostly read high. It followed the changes among bulk Ge–Ga–Se glasses, but among like tellurides it did worse than assuming none. Other temperatures are unchecked, and many such glasses soften or crystallise below 600 K.", "at_300_k_w_per_m_k": 0.136, "along_x_y_and_z_at_300_k_w_per_m_k": [0.131, 0.137, 0.141], "by_temperature_w_per_m_k": {"100 K": 0.124, "150 K": 0.131, "200 K": 0.134, "250 K": 0.136, "300 K": 0.136, "400 K": 0.137, "500 K": 0.138, "600 K": 0.138}}, "dielectric_response": {"method": "Perturbation theory in r²SCAN+rVV10 by our DFT code, on one shifted k-point, with the ions' part from the harmonic modes at Γ. One soft mode can dominate that part in a cell.", "known_error": "These weren't checked against measurements, and defect levels in a quenched cell's gap can inflate them. In 99 chalcogenide cells the electronic constant was a median 6% above that of a method in VASP, and the static one 9%.", "electronic_dielectric_constant": 9.77, "static_dielectric_constant": 17.9, "mean_born_charges_e": {"Ge": 2.22, "Se": -1.68, "Te": -0.7}}, "run_times": ["r²SCAN+rVV10 relaxation, perturbation theory with a field and Allen–Feldman sums in our DFT code (100 atoms): 1,100 s on 16 vCPUs (AMD EPYC)."]}